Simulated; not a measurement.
{"formula": "FeO", "space_group": "P2_1/m", "property": "sound speeds, the Debye temperature, and rough estimates of the thermal conductivity", "method": {"name": "Christoffel's equation for sound, starting from the crystal as relaxed in r²SCAN", "program": "VASP 6.6.1", "in_general": "The elastic constants, from strained cells in the ground state's own method, give the speeds and the Debye temperature. Cahill's model gives the conductivity of a glass, and Slack's formula a rough one for the crystal, with no scattering calculated and the anharmonicity guessed from Poisson's ratio. In our test on 51 measured crystals, with r²SCAN's elastic constants, Slack's was typically off by a factor of 2.6, either way. The ground state's own program gives the stresses. Our own scripts fit the elastic constants to them, and apply the published formulas.", "caveats": ["The ground state's runs didn't search the filling of the open d or f shell, so a state of lower energy, perhaps with a gap, may have been missed.", "Real wüstite lacks some of its Fe. This is ideal FeO, starting from the slightly rhombohedral cell that was measured at 10 K."]}, "structure": {"cell": {"a": 3.018, "b": 2.933, "c": 4.351, "beta": 96.57}, "sites": [["Fe", "2e", 0.1986, 0.25, 0.2145], ["O", "2e", 0.2871, 0.25, 0.7277]], "relaxed_in": "r²SCAN", "starting_structure": "a measured one from the Crystallography Open Database"}, "values": {"longitudinal_sound_speed_of_a_polycrystal_in_km/s": null, "shear_sound_speed_of_a_polycrystal_in_km/s": null, "Debye_mean_of_the_sound_speeds_in_km/s": null, "highest_sound_speed_in_any_direction_in_km/s": null, "lowest_sound_speed_in_any_direction_in_km/s": null, "acoustic_impedance_of_a_polycrystal_in_MRayl": null, "Debye_temperature_from_the_elastic_constants_in_K": null, "least_lattice_thermal_conductivity_at_300_K_by_Cahill's_model_in_W/(m_K)": null, "lattice_thermal_conductivity_at_300_K_by_Slack's_formula_in_W/(m_K)": null}, "notes_on_the_results": {"notes": ["Sound, from the elastic constants by VASP's r²SCAN: not settled. A strained cell lies 3.5 meV per atom lower than it would if its stress were linear in the strain, so the stresses give no reliable elastic constants. That can happen where a strain lets an open shell's orbitals or spins settle into another state, or where the crystal is near an instability."]}, "run_times": {"this_calculation": ["The learned potential PET-OMat, finite-difference Hessian to precondition DFT's relaxation, 9 runs (8 atoms): 11 to 14 s each on 4 vCPUs (AMD EPYC), summing to 1.9 min.", "VASP, r²SCAN relaxation in a fixed cell for the elastic constants, 9 runs (8 atoms, 4,048 k-points, spin-polarised): from 65 min (2 steps) to 7.4 h (5 steps) on 32 vCPUs, summing to 35 h.", "VASP, r²SCAN single point for the elastic constants (8 atoms, 4,048 k-points, spin-polarised): 42 min on 32 vCPUs (Intel Xeon).", "Together these used 1137 vCPU-hours."]}}